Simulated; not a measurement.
{"formula": "Ba2AuGa7", "space_group": "P4mm", "property": "optical response and colour of a metal", "method": {"name": "r²SCAN", "program": "dft", "known_error": "In our tests on 21 metals, its reflectance near 633 nm missed the measured one by 4 percentage points in the median, but by 19 to 28 in copper, TiN and AuAl₂, and in an earlier test by 38 in VN."}, "notes": ["The spectrum is that of independent particles, without local fields or spin–orbit coupling. The free electrons' damping isn't calculated, but taken as 0.1 eV. The transitions between bands are smeared by 0.1 eV, and their lifetimes, which would smooth peaks and dips, are left out.", "A reflectance is a flat surface's at normal incidence, and the colour is that of its mirror reflection in daylight. They and ε are means over polarisations. The film is free-standing and has that mean ε, and the sunlight is AM1.5G. The sphere is far smaller than the wavelength, and a value for a range is a mean over photon energy.", "The lowest plasmon is taken as the first energy at which ε₁ rises through zero with an ε₂ under 2, or under 5 if that zero is sharp. The strongest peak of energy loss can lie far higher. Over 8 eV ε₁ often grazes zero, so the plasmon can be many eV wide, and another zero could have counted. Its energy hasn't been tested against measurement."], "structure": {"cell": {"a": 4.533, "c": 10.946}, "sites": [["Ba", "1a", 0, 0, 0], ["Ba", "1b", 0.5, 0.5, 0.5022], ["Au", "1a", 0, 0, 0.3729], ["Ga", "1a", 0, 0, 0.616], ["Ga", "1b", 0.5, 0.5, 0.1175], ["Ga", "1b", 0.5, 0.5, 0.8769], ["Ga", "2c", 0.5, 0, 0.2494], ["Ga", "2c", 0.5, 0, 0.7493]], "relaxed_in": "r²SCAN", "starting_structure": "a guess, made by putting other elements into another crystal's structure, and relaxing or resizing it with learned potentials"}, "values": {"unscreened_plasma_energy_of_free_electrons_eV": 4.37, "least_unscreened_plasma_energy_over_polarisations_eV": 2.91, "polarisation_of_plasmon_and_onset": "across c", "lowest_plasmon_eV": 11.89, "interband_onset_eV": null, "reflectance_percent": {"450 nm": 57, "550 nm": 57, "633 nm": 59, "650 nm": 59}, "permittivity_at_633_nm": {"ε1": -3.1, "ε2": 22}, "interband_ε2": {"0.5 eV": 79, "0.75 eV": 39, "1 eV": 29, "1.25 eV": 20, "1.5 eV": 23, "2 eV": 21, "3 eV": 15, "5 eV": 5.6}, "plasmonic_quality_−ε1/ε2_at_633_nm": 0.14, "colour_CIELAB": {"L*": 80, "a*": 1, "b*": 0, "C*": 1}, "sunlight_absorbed_by_an_opaque_piece_percent": 38, "daylight_through_a_10_nm_film_percent": 22, "width_of_hyperbolic_range_eV": 0.0, "absorption_of_a_small_sphere_in_water_um2_per_um3": {"400 to 700 nm": 14, "700 to 1350 nm": 5.6}, "mean_interband_ε2_from_800_to_2500_nm": 33}, "ground_state": {"method": "r²SCAN", "program": "dft", "energy_above_hull_meV_per_atom": 6, "magnetic_order": "none"}, "notes_on_the_results": {"notes": ["The free electrons' plasma energy is 4.37 eV (4.9 across c and 2.9 along c). The plasmon is given for light polarised across c, where the crystal conducts best. With the transitions between bands, the lowest plasmon lies at 11.89 eV, where that polarisation's ε₁ rises through zero and ε₂, with the free electrons' part, is 0.58.", "For light polarised across c, the ε₂ of the transitions between bands is already over 1 at 0.3 eV, the lowest energy that is looked at, so no onset is given. A clear window, in which it stays under 1 just above the plasmon, is looked for only where the plasmon lies under 5 eV.", "At 633 nm, by axis, ε is −7.2 + 22i across c and 5.2 + 23i along c. Depending on the polarisation, it reflects 62% across c and 53% along c, a contrast of 9 points.", "The absorption of a small sphere of it in water has no strong, clear peak between 0.5 and 5 eV, but rises to 99 μm² per μm³ by 5 eV. The sphere's plasmon needs ε₁ near −3.5 and a small ε₂.", "From 1.35 eV to 2.53 eV, ε₁ is negative for one polarisation and positive for another, and that is the widest of several such stretches. But to count as hyperbolic it has to be larger in size than ε₂ in both, and no such range is 0.05 eV wide. Within that stretch it comes nearest at 1.87 eV, where ε is −7.1 + 23i across c and 6.9 + 23i along c."]}, "run_times": {"this_property": ["r²SCAN single point with independent-particle optics (10 atoms, 256 k-points, 128-point k-mesh for the optics, 140 bands, k·p interpolation between the k-points): 97 s on 4 vCPUs (AMD EPYC)."]}}